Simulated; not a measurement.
{"material": "Si₀.₀₉₃₇₅Ge₀.₉₀₆₂₅/AlAs₀.₉₃₇₅P₀.₀₆₂₅ on GaAs(110)", "family": "junctions between semiconductors of different families", "design": {"substrate": "GaAs", "face": "110", "first": "Si0.09375Ge0.90625", "second": "AlAs0.9375P0.0625"}, "junction": "Si₀.₀₉₃₇₅Ge₀.₉₀₆₂₅/AlAs₀.₉₃₇₅P₀.₀₆₂₅ on GaAs(110)", "substrate": "GaAs", "face": "110", "method": "VASP. Each layer is strained to the substrate's lattice and relaxed in r²SCAN+rVV10. Its band edges are HSE06's, plus the shift that spin–orbit coupling gives the valence edge in r²SCAN. A superlattice of the two, relaxed in r²SCAN, lines them up. An alloy's conduction edge is the centre of its lowest unfolded valley. Its valence edge comes from the centre of its cell's three top levels, split again by the standard three-band formula, with its parents' calculated splitting under this strain and the cell's own strength of spin–orbit coupling.", "check_against_measurements": {"summary": "Against 14 measured junctions between families, the barrier for holes missed by 0.38 eV on average and by up to 0.75. Ten have germanium or its tin alloy as one side, six of them from one laboratory, and all ten steps came out too large in size. Only two join a III–V to a II–VI, and both came out about 0.2 eV too small. The other two, with silicon and copper chloride, came out 0.6 eV too small, and silicon-rich layers were left out of these rules after that was seen. Ten were measured on (001), where the offset depends on the interface's make-up, and all were calculated on (110). Barriers for electrons missed by 0.34 on average, their changes were no better than predicting none, and the gaps weren't scored.", "properties": {"barrier for holes": {"bar": "missed, with values 0.38 eV off on average against a bar of 0.34, though its error in a change is 0.17 where predicting no change has 0.49", "least_change_taken_as_resolved": "0.65 eV"}}, "failed": {"barrier for electrons": "an error in a change of 0.34 eV, against a bar of 0.17 and 0.33 for predicting no change"}}, "limits": "The atoms are at rest and the interfaces abrupt. Each layer is taken as coherent and uniform, whether or not it could be grown so. This method's gaps are mostly too small, by up to about 0.3 eV in cubic III–V compounds, 0.5 in cubic II–VI ones and 0.9 in ZnO, so it can close a narrow gap that is really open. Real interfaces between families mix and dope each other, which is left out. Against the centre of the top levels in cells of 256 atoms, in r²SCAN without spin–orbit coupling, an alloy's valence edge was mostly within 0.04 eV, but up to 0.12 too low in alloys of very unlike anions, whose highest, partly localised level lay up to 0.18 above it. The small cell also mixes the valleys, so the conduction edge can lie 0.3 eV above the cell's lowest level, and is then uncertain by about 0.1.", "definition": "A barrier is the step in energy that a carrier meets in passing from the first layer into the second, as the mean of the superlattice's two interfaces. For electrons it is the second layer's conduction edge less the first's, and for holes the first layer's valence edge less the second's.", "barriers_eV": {"HSE06": {"electrons": -0.011, "holes": 1.269}, "HSE06 with spin–orbit coupling": {"electrons": -0.011, "holes": 1.252}}, "alignment_as_calculated": "of type II, with electrons in the second layer and holes in the first, whose edges lie 0.73 eV apart, though its smaller barrier is near enough to zero for the method's error to change the type", "first_layer": {"material": "Si0.09375Ge0.90625", "cell": "one special quasirandom structure of 32 atoms", "unstrained_a_by_Vegards_law_A": 5.63, "mean_strain_in_plane_percent": 0.37, "strain_along_growth_axis_percent": -0.21, "mean_tensile_stress_in_plane_GPa": 0.7, "mean_bond_lengths_A": {"Ge–Ge": 2.449, "Si–Ge": 2.413, "Si–Si": 2.371}, "band_gap_eV": {"HSE06": 0.821, "HSE06 with spin–orbit coupling": 0.745}, "HSE06_valleys_above_conduction_edge_eV": {"L": [0.02, 0.0, 0.06, 0.07], "Δ": [0.19, 0.19, 0.2], "Γ": [0.26], "X": [0.32, 0.34, 0.31]}, "splitting_of_top_two_valence_bands_from_its_parents_under_this_strain_eV": 0.031, "small_cells_own_highest_level_above_the_valence_edge_eV": 0.005, "structure_before_relaxing": {"cell_A": [[7.992, 0.0, 0.0], [0.0, 11.302, 0.0], [0.0, 0.0, 7.944]], "symbols": ["Si", "Si", "Ge", "Ge", "Ge", "Ge", "Si", "Ge", "Ge", "Ge", "Ge", "Ge", "Ge", "Ge", "Ge", "Ge", "Ge", "Ge", "Ge", "Ge", "Ge", "Ge", "Ge", "Ge", "Ge", "Ge", "Ge", "Ge", "Ge", "Ge", "Ge", "Ge"], "positions_A": [[0.0, 0.0, 0.993], [0.0, 1.413, 2.979], [1.998, 2.826, 2.979], [1.998, 4.238, 0.993], [0.0, 0.0, 4.965], [0.0, 1.413, 6.951], [1.998, 2.826, 6.951], [1.998, 4.238, 4.965], [0.0, 5.651, 0.993], [0.0, 7.064, 2.979], [1.998, 8.476, 2.979], [1.998, 9.889, 0.993], [0.0, 5.651, 4.965], [0.0, 7.064, 6.951], [1.998, 8.476, 6.951], [1.998, 9.889, 4.965], [3.996, 0.0, 0.993], [3.996, 1.413, 2.979], [5.994, 2.826, 2.979], [5.994, 4.238, 0.993], [3.996, 0.0, 4.965], [3.996, 1.413, 6.951], [5.994, 2.826, 6.951], [5.994, 4.238, 4.965], [3.996, 5.651, 0.993], [3.996, 7.064, 2.979], [5.994, 8.476, 2.979], [5.994, 9.889, 0.993], [3.996, 5.651, 4.965], [3.996, 7.064, 6.951], [5.994, 8.476, 6.951], [5.994, 9.889, 4.965]]}, "structure_after_relaxing": {"cell_A": [[7.992, 0.0, 0.0], [0.0, 11.302, 0.0], [0.0, 0.0, 7.946]], "symbols": ["Si", "Si", "Ge", "Ge", "Ge", "Ge", "Si", "Ge", "Ge", "Ge", "Ge", "Ge", "Ge", "Ge", "Ge", "Ge", "Ge", "Ge", "Ge", "Ge", "Ge", "Ge", "Ge", "Ge", "Ge", "Ge", "Ge", "Ge", "Ge", "Ge", "Ge", "Ge"], "positions_A": [[0.004, 0.027, 1.015], [0.001, 1.393, 2.953], [1.967, 2.794, 2.975], [1.994, 4.21, 0.97], [0.004, 0.028, 4.943], [0.028, 1.415, 6.98], [1.993, 2.817, 6.956], [1.99, 4.204, 4.989], [0.005, 5.641, 0.989], [0.005, 7.059, 2.98], [1.994, 8.481, 2.976], [1.966, 9.921, 0.998], [0.005, 5.641, 4.97], [-0.0, 7.066, 6.952], [1.989, 8.488, 6.957], [1.992, 9.898, 4.962], [3.991, 0.004, 0.989], [3.995, 1.415, 2.979], [6.026, 2.794, 2.974], [5.998, 4.234, 0.996], [3.991, 0.004, 4.97], [3.968, 1.438, 6.953], [5.999, 2.816, 6.956], [6.003, 4.227, 4.961], [3.991, 5.636, 0.993], [3.991, 7.065, 2.976], [5.998, 8.481, 2.976], [6.025, 9.928, 0.994], [3.992, 5.635, 4.966], [3.996, 7.073, 6.956], [6.002, 8.489, 6.957], [5.999, 9.905, 4.966]]}}, "second_layer": {"material": "AlAs0.9375P0.0625", "cell": "one special quasirandom structure of 32 atoms", "unstrained_a_by_Vegards_law_A": 5.653, "mean_strain_in_plane_percent": -0.04, "strain_along_growth_axis_percent": 0.01, "mean_tensile_stress_in_plane_GPa": -0.1, "mean_bond_lengths_A": {"Al–As": 2.451, "Al–P": 2.391}, "band_gap_eV": {"HSE06": 2.078, "HSE06 with spin–orbit coupling": 1.986}, "HSE06_valleys_above_conduction_edge_eV": {"X": [0.0, 0.0, 0.0], "Δ": [0.15, 0.15, 0.15], "L": [0.85, 0.85, 0.85, 0.85], "Γ": [0.89]}, "splitting_of_top_two_valence_bands_from_its_parents_under_this_strain_eV": 0.003, "small_cells_own_highest_level_above_the_valence_edge_eV": -0.0, "structure_before_relaxing": {"cell_A": [[7.992, 0.0, 0.0], [0.0, 11.302, 0.0], [0.0, 0.0, 7.996]], "symbols": ["Al", "As", "Al", "As", "Al", "As", "Al", "As", "Al", "As", "Al", "As", "Al", "As", "Al", "As", "Al", "As", "Al", "As", "Al", "As", "Al", "As", "Al", "As", "Al", "As", "Al", "As", "Al", "P"], "positions_A": [[0.0, 0.0, 1.0], [0.0, 1.413, 2.999], [1.998, 2.826, 2.999], [1.998, 4.238, 1.0], [0.0, 0.0, 4.998], [0.0, 1.413, 6.997], [1.998, 2.826, 6.997], [1.998, 4.238, 4.998], [0.0, 5.651, 1.0], [0.0, 7.064, 2.999], [1.998, 8.476, 2.999], [1.998, 9.889, 1.0], [0.0, 5.651, 4.998], [0.0, 7.064, 6.997], [1.998, 8.476, 6.997], [1.998, 9.889, 4.998], [3.996, 0.0, 1.0], [3.996, 1.413, 2.999], [5.994, 2.826, 2.999], [5.994, 4.238, 1.0], [3.996, 0.0, 4.998], [3.996, 1.413, 6.997], [5.994, 2.826, 6.997], [5.994, 4.238, 4.998], [3.996, 5.651, 1.0], [3.996, 7.064, 2.999], [5.994, 8.476, 2.999], [5.994, 9.889, 1.0], [3.996, 5.651, 4.998], [3.996, 7.064, 6.997], [5.994, 8.476, 6.997], [5.994, 9.889, 4.998]]}, "structure_after_relaxing": {"cell_A": [[7.992, 0.0, 0.0], [0.0, 11.302, 0.0], [0.0, 0.0, 7.995]], "symbols": ["Al", "As", "Al", "As", "Al", "As", "Al", "As", "Al", "As", "Al", "As", "Al", "As", "Al", "As", "Al", "As", "Al", "As", "Al", "As", "Al", "As", "Al", "As", "Al", "As", "Al", "As", "Al", "P"], "positions_A": [[-0.003, -0.0, 0.999], [-0.007, 1.399, 3.007], [1.998, 2.814, 3.005], [1.998, 4.238, 0.999], [-0.043, -0.037, 4.997], [-0.007, 1.399, 6.987], [1.998, 2.814, 6.989], [1.998, 4.238, 4.997], [-0.006, 5.663, 0.999], [-0.009, 7.077, 3.005], [1.998, 8.477, 3.001], [1.998, 9.889, 0.999], [0.0, 5.653, 4.997], [-0.009, 7.077, 6.989], [1.998, 8.477, 6.993], [1.998, 9.892, 4.997], [3.999, -0.0, 0.999], [4.003, 1.399, 3.007], [5.994, 2.823, 2.998], [5.994, 4.239, 0.999], [4.039, -0.037, 4.997], [4.003, 1.399, 6.987], [5.994, 2.823, 6.996], [5.994, 4.238, 4.997], [4.002, 5.663, 0.999], [4.005, 7.077, 3.005], [5.994, 8.513, 3.041], [5.994, 9.886, 0.999], [3.996, 5.653, 4.997], [4.005, 7.077, 6.989], [5.994, 8.513, 6.953], [5.994, 9.889, 4.997]]}}, "superlattice_before_relaxing": {"cell_A": [[7.992, 0.0, 0.0], [0.0, 11.302, 0.0], [0.0, 0.0, 31.881]], "symbols": ["Si", "Si", "Ge", "Ge", "Ge", "Ge", "Si", "Ge", "Ge", "Ge", "Ge", "Ge", "Ge", "Ge", "Ge", "Ge", "Ge", "Ge", "Ge", "Ge", "Ge", "Ge", "Ge", "Ge", "Ge", "Ge", "Ge", "Ge", "Ge", "Ge", "Ge", "Ge", "Si", "Si", "Ge", "Ge", "Ge", "Ge", "Si", "Ge", "Ge", "Ge", "Ge", "Ge", "Ge", "Ge", "Ge", "Ge", "Ge", "Ge", "Ge", "Ge", "Ge", "Ge", "Ge", "Ge", "Ge", "Ge", "Ge", "Ge", "Ge", "Ge", "Ge", "Ge", "Al", "As", "Al", "As", "Al", "As", "Al", "As", "Al", "As", "Al", "As", "Al", "As", "Al", "As", "Al", "As", "Al", "As", "Al", "As", "Al", "As", "Al", "As", "Al", "As", "Al", "As", "Al", "P", "Al", "As", "Al", "As", "Al", "As", "Al", "As", "Al", "As", "Al", "As", "Al", "As", "Al", "As", "Al", "As", "Al", "As", "Al", "As", "Al", "As", "Al", "As", "Al", "As", "Al", "As", "Al", "P"], "positions_A": [[0.004, 0.027, 1.015], [0.001, 1.393, 2.953], [1.967, 2.794, 2.975], [1.994, 4.21, 0.97], [0.004, 0.028, 4.943], [0.028, 1.415, 6.98], [1.993, 2.817, 6.956], [1.99, 4.204, 4.989], [0.005, 5.641, 0.989], [0.005, 7.059, 2.98], [1.994, 8.481, 2.976], [1.966, 9.921, 0.998], [0.005, 5.641, 4.97], [7.991, 7.066, 6.952], [1.989, 8.488, 6.957], [1.992, 9.898, 4.962], [3.991, 0.004, 0.989], [3.995, 1.415, 2.979], [6.026, 2.794, 2.974], [5.998, 4.234, 0.996], [3.991, 0.004, 4.97], [3.968, 1.438, 6.953], [5.999, 2.816, 6.956], [6.003, 4.227, 4.961], [3.991, 5.636, 0.993], [3.991, 7.065, 2.976], [5.998, 8.481, 2.976], [6.025, 9.928, 0.994], [3.992, 5.635, 4.966], [3.996, 7.073, 6.956], [6.002, 8.489, 6.957], [5.999, 9.905, 4.966], [0.004, 0.027, 8.961], [0.001, 1.393, 10.899], [1.967, 2.794, 10.92], [1.994, 4.21, 8.915], [0.004, 0.028, 12.888], [0.028, 1.415, 14.925], [1.993, 2.817, 14.902], [1.99, 4.204, 12.934], [0.005, 5.641, 8.935], [0.005, 7.059, 10.925], [1.994, 8.481, 10.921], [1.966, 9.921, 8.944], [0.005, 5.641, 12.915], [7.991, 7.066, 14.898], [1.989, 8.488, 14.903], [1.992, 9.898, 12.908], [3.991, 0.004, 8.935], [3.995, 1.415, 10.924], [6.026, 2.794, 10.92], [5.998, 4.234, 8.942], [3.991, 0.004, 12.915], [3.968, 1.438, 14.899], [5.999, 2.816, 14.901], [6.003, 4.227, 12.907], [3.991, 5.636, 8.938], [3.991, 7.065, 10.921], [5.998, 8.481, 10.921], [6.025, 9.928, 8.94], [3.992, 5.635, 12.912], [3.996, 7.073, 14.902], [6.002, 8.489, 14.903], [5.999, 9.905, 12.912], [7.989, 11.302, 16.89], [7.985, 1.399, 18.898], [1.998, 2.814, 18.896], [1.998, 4.238, 16.89], [7.949, 11.265, 20.888], [7.985, 1.399, 22.878], [1.998, 2.814, 22.88], [1.998, 4.238, 20.888], [7.985, 5.663, 16.89], [7.983, 7.077, 18.896], [1.998, 8.477, 18.892], [1.998, 9.889, 16.89], [0.0, 5.653, 20.888], [7.983, 7.077, 22.88], [1.998, 8.477, 22.884], [1.998, 9.892, 20.888], [3.999, 11.302, 16.89], [4.003, 1.399, 18.898], [5.994, 2.823, 18.889], [5.994, 4.239, 16.89], [4.039, 11.265, 20.888], [4.003, 1.399, 22.878], [5.994, 2.823, 22.887], [5.994, 4.238, 20.888], [4.002, 5.663, 16.89], [4.005, 7.077, 18.896], [5.994, 8.513, 18.932], [5.994, 9.886, 16.89], [3.996, 5.653, 20.888], [4.005, 7.077, 22.88], [5.994, 8.513, 22.844], [5.994, 9.889, 20.888], [7.989, 11.302, 24.885], [7.985, 1.399, 26.893], [1.998, 2.814, 26.891], [1.998, 4.238, 24.885], [7.949, 11.265, 28.883], [7.985, 1.399, 30.873], [1.998, 2.814, 30.875], [1.998, 4.238, 28.883], [7.985, 5.663, 24.885], [7.983, 7.077, 26.891], [1.998, 8.477, 26.887], [1.998, 9.889, 24.885], [0.0, 5.653, 28.883], [7.983, 7.077, 30.875], [1.998, 8.477, 30.879], [1.998, 9.892, 28.883], [3.999, 11.302, 24.885], [4.003, 1.399, 26.893], [5.994, 2.823, 26.884], [5.994, 4.239, 24.885], [4.039, 11.265, 28.883], [4.003, 1.399, 30.873], [5.994, 2.823, 30.882], [5.994, 4.238, 28.883], [4.002, 5.663, 24.885], [4.005, 7.077, 26.891], [5.994, 8.513, 26.927], [5.994, 9.886, 24.885], [3.996, 5.653, 28.883], [4.005, 7.077, 30.875], [5.994, 8.513, 30.839], [5.994, 9.889, 28.883]]}, "superlattice_after_relaxing": {"cell_A": [[7.992, 0.0, 0.0], [0.0, 11.302, 0.0], [0.0, 0.0, 31.881]], "symbols": ["Si", "Si", "Ge", "Ge", "Ge", "Ge", "Si", "Ge", "Ge", "Ge", "Ge", "Ge", "Ge", "Ge", "Ge", "Ge", "Ge", "Ge", "Ge", "Ge", "Ge", "Ge", "Ge", "Ge", "Ge", "Ge", "Ge", "Ge", "Ge", "Ge", "Ge", "Ge", "Si", "Si", "Ge", "Ge", "Ge", "Ge", "Si", "Ge", "Ge", "Ge", "Ge", "Ge", "Ge", "Ge", "Ge", "Ge", "Ge", "Ge", "Ge", "Ge", "Ge", "Ge", "Ge", "Ge", "Ge", "Ge", "Ge", "Ge", "Ge", "Ge", "Ge", "Ge", "Al", "As", "Al", "As", "Al", "As", "Al", "As", "Al", "As", "Al", "As", "Al", "As", "Al", "As", "Al", "As", "Al", "As", "Al", "As", "Al", "As", "Al", "As", "Al", "As", "Al", "As", "Al", "P", "Al", "As", "Al", "As", "Al", "As", "Al", "As", "Al", "As", "Al", "As", "Al", "As", "Al", "As", "Al", "As", "Al", "As", "Al", "As", "Al", "As", "Al", "As", "Al", "As", "Al", "As", "Al", "P"], "positions_A": [[-0.002, 0.055, 1.058], [0.001, 1.49, 2.943], [1.964, 2.897, 2.982], [1.994, 4.258, 0.948], [0.005, 0.113, 4.928], [0.029, 1.498, 6.967], [1.992, 2.901, 6.965], [1.99, 4.286, 5.002], [-0.003, 5.676, 1.024], [0.004, 7.158, 2.971], [1.994, 8.579, 2.976], [1.952, 9.952, 0.956], [0.006, 5.725, 4.958], [7.991, 7.151, 6.942], [1.989, 8.573, 6.962], [1.992, 9.982, 4.967], [3.997, 0.012, 1.035], [3.995, 1.516, 2.963], [6.028, 2.893, 2.977], [5.998, 4.259, 0.952], [3.99, 0.092, 4.954], [3.967, 1.522, 6.943], [6.0, 2.9, 6.963], [6.003, 4.31, 4.969], [3.999, 5.668, 1.036], [3.993, 7.165, 2.969], [5.998, 8.576, 2.973], [6.038, 9.95, 0.945], [3.991, 5.718, 4.955], [3.996, 7.157, 6.946], [6.003, 8.575, 6.96], [5.999, 9.991, 4.966], [0.005, 0.111, 8.946], [0.001, 1.476, 10.878], [1.966, 2.877, 10.931], [1.994, 4.293, 8.924], [0.005, 0.127, 12.865], [0.039, 1.469, 14.916], [1.997, 2.864, 14.871], [1.99, 4.301, 12.942], [0.005, 5.726, 8.926], [0.005, 7.144, 10.916], [1.994, 8.567, 10.93], [1.965, 10.005, 8.949], [0.006, 5.741, 12.912], [7.993, 7.088, 14.944], [1.996, 8.499, 14.85], [1.993, 9.996, 12.914], [3.991, 0.088, 8.927], [3.995, 1.498, 10.916], [6.027, 2.877, 10.929], [5.998, 4.317, 8.949], [3.991, 0.104, 12.915], [3.957, 1.472, 14.941], [5.994, 2.844, 14.855], [6.001, 4.328, 12.91], [3.991, 5.721, 8.928], [3.992, 7.152, 10.907], [5.998, 8.568, 10.934], [6.026, 10.012, 8.946], [3.99, 5.73, 12.894], [3.995, 7.086, 14.928], [5.996, 8.498, 14.863], [5.999, 10.003, 12.928], [7.997, 11.268, 16.874], [7.983, 1.311, 18.923], [1.998, 2.712, 18.899], [1.998, 4.158, 16.894], [7.948, 11.184, 20.909], [7.986, 1.323, 22.893], [1.998, 2.736, 22.873], [1.998, 4.159, 20.878], [7.99, 5.608, 16.903], [7.983, 6.994, 18.926], [1.998, 8.387, 18.902], [1.999, 9.835, 16.919], [-0.0, 5.573, 20.908], [7.984, 6.998, 22.892], [1.997, 8.398, 22.883], [1.998, 9.814, 20.89], [3.991, 11.271, 16.889], [4.005, 1.312, 18.933], [5.994, 2.731, 18.9], [5.993, 4.184, 16.922], [4.039, 11.182, 20.912], [4.002, 1.324, 22.89], [5.994, 2.744, 22.885], [5.994, 4.16, 20.889], [3.997, 5.612, 16.896], [4.004, 6.993, 18.924], [5.994, 8.429, 18.946], [5.993, 9.849, 16.929], [3.996, 5.573, 20.907], [4.004, 6.998, 22.894], [5.994, 8.432, 22.847], [5.994, 9.809, 20.897], [7.989, 11.225, 24.9], [7.985, 1.324, 26.912], [1.998, 2.736, 26.875], [1.997, 4.16, 24.873], [7.949, 11.17, 28.893], [7.984, 1.318, 30.897], [1.996, 2.759, 30.874], [1.998, 4.154, 28.86], [7.986, 5.582, 24.889], [7.983, 6.997, 26.89], [1.998, 8.394, 26.869], [1.998, 9.813, 24.878], [-0.0, 5.562, 28.874], [7.983, 7.025, 30.842], [1.989, 8.448, 30.886], [1.999, 9.809, 28.853], [3.998, 11.224, 24.89], [4.002, 1.325, 26.893], [5.993, 2.745, 26.87], [5.994, 4.161, 24.877], [4.039, 11.174, 28.87], [4.004, 1.34, 30.841], [5.996, 2.774, 30.881], [5.994, 4.155, 28.86], [4.002, 5.581, 24.892], [4.004, 6.995, 26.897], [5.994, 8.43, 26.906], [5.994, 9.811, 24.878], [3.996, 5.569, 28.89], [4.004, 7.038, 30.863], [6.002, 8.488, 30.834], [5.993, 9.806, 28.844]]}, "run_times": ["r²SCAN+rVV10 relaxation of a strained layer in VASP, 2 runs (32 atoms): 676 to 2,188 s each on 16 vCPUs (AMD EPYC, Intel Xeon).", "r²SCAN and HSE06 levels of a strained layer in VASP, 2 runs (32 atoms): 431 to 3,160 s each on 16 vCPUs (AMD EPYC, Intel Xeon).", "r²SCAN levels of a strained layer, without and with spin–orbit coupling, in VASP, 2 runs (32 atoms): 351 to 796 s each on 16 vCPUs (AMD EPYC, Intel Xeon).", "r²SCAN relaxation of the superlattice in VASP (128 atoms): 1,313 s on 60 vCPUs (AMD EPYC)."]}